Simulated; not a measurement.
{"formula": "Rb2Mn(SO4)2·6H2O", "space_group": "P2_1/c", "property": "band gap", "method": {"name": "HSE06, without phonons or spin–orbit coupling", "program": "dft"}, "notes": ["The least direct gap is taken within one spin.", "Excitations within a partly filled d shell can absorb light far below this gap.", "Coordinates of k are in the reciprocal axes of the conventional cell.", "The remaining notes are on the crystal's structure and ground state.", "r²SCAN+U can choose the wrong magnetic order, or give one to a crystal that really has none."], "caution": "The crystal's structure or ground state is in some doubt; see the notes after the results.", "values": {"band_gap_eV": 5.3, "gap_type": "indirect", "valence_top_at": "zone-boundary point k = (0.5, 0, 0)", "conduction_bottom_at": "Γ", "least_direct_gap_eV": 5.33, "least_direct_gap_at": "Γ", "sizes_of_the_largest_moments_within_atomic_spheres_μB": {"Mn": 4.28}}, "structure": {"cell": {"a": 6.265, "b": 12.537, "c": 9.226, "beta": 105.67}, "sites": [["Rb", "4e", 0.3472, 0.1507, 0.6337], ["Mn", "2a", 0, 0, 0], ["H", "4e", 0.0168, 0.6913, 0.6542], ["H", "4e", 0.0781, 0.6024, 0.7788], ["H", "4e", 0.0921, 0.1285, 0.2515], ["H", "4e", 0.3227, 0.0961, 0.2233], ["H", "4e", 0.3316, 0.6478, 0.5242], ["H", "4e", 0.349, 0.5649, 0.4015], ["S", "4e", 0.272, 0.6363, 0.0948], ["O", "4e", 0.0172, 0.1177, 0.823], ["O", "4e", 0.0594, 0.6745, 0.1192], ["O", "4e", 0.1683, 0.1157, 0.1735], ["O", "4e", 0.2298, 0.572, 0.9559], ["O", "4e", 0.3086, 0.572, 0.4966], ["O", "4e", 0.3918, 0.5689, 0.224], ["O", "4e", 0.4148, 0.7291, 0.0852]], "relaxed_in": "r²SCAN+U (U = 1.7 eV on Mn)", "starting_structure": "a measured one from the Crystallography Open Database"}, "ground_state": {"method": "r²SCAN+U", "program": "dft", "energy_above_hull_meV_per_atom": 0, "band_gap_eV": 4.17, "magnetic_order": "ferromagnetic", "kind_of_order_is_decided_in_this_method": false}, "notes_on_the_results": {"notes": ["Both edges belong to the majority spin.", "The remaining notes are on the crystal's structure and ground state.", "The magnetic order is undecided, since the lowest states are too close to rank with confidence.", "The gap depends on the order: in r²SCAN+U and on the same k-points, another state, with opposed spins and no net moment, has a gap that is 0.07 eV wider."], "on_the_method": {"known_error": "We have no test on such salts of divalent manganese, and in our tests on ten ionic halides without moments, to which it gave 4 to 6 eV, HSE06 was 1.1 to 2.6 eV narrower than the measured band gap."}}, "run_times": {"this_property": ["HSE06 single point with band energies (62 atoms, 12 k-points, bands at 6 k-points, spin-polarised): 63 s on 32 vCPUs (AMD EPYC)."]}}